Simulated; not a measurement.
{"film": "amorphous SiO₂ of ordinary density, built by bond switching", "guest": "Rb", "charge": "+1", "method": "Plane-wave PAW DFT in our DFT code, at Γ, in fixed periodic cells with one added atom of the guest. Many starts were proposed by a learned potential, and r²SCAN found every structure here, with a cutoff of 330 eV, coarse grids and a held total spin. Energies are single points at those structures, with a free spin and the program's search for lower electronic states, in r²SCAN, r²SCAN+rVV10 and PBEsol at 570 eV, and in HSE06 and DD-PBE0 at 510 eV. (The cutoffs are smooth, and the program's warnings quote their upper ends, 10% higher.) Another method may prefer another site, spin or path than r²SCAN's. DD-PBE0 is PBE0 with 1/ε∞ of exact exchange, here 0.47. A full shell with a wide gap was tested for a magnetic state only in r²SCAN. There is no spin–orbit coupling, and no thermal or zero-point term. A cell's highest filled and lowest empty Kohn–Sham levels are given where they lie at the guest, shifted for its images, which can put them outside the gap.", "cells": "The film is modelled by 5 periodic cells, with no surface, which were chosen from 12 for a low energy and a wide gap. Each was built from chosen groups, with no dangling bond, by Wooten, Winer and Weaire's bond switching on our own rough springs, at a chosen 2.2 g/cm³, so its chemistry is assumed, and a deposited film has more defects. The learned potential PET-MAD-S 1.6 then relaxed each, with or without a brief anneal, and kept whichever of 50 or more local disturbances lowered it, and r²SCAN+rVV10 relaxed it to zero stress. This record uses 2 of them.", "check_against_measurements": "This film and charge haven't been checked. In the method's main check, which it missed, singly charged ions' barriers in SiO₂ and As₂Se₃ were about a quarter too low. Six looser comparisons were from 56% too low to 31% too high, and four disputed or doubtful measurements were missed by factors of 2 to 9.", "known_errors": "Cells' barriers scatter by a median 21% of their mean. A missed chain leaves a barrier too high, and a missed site too low. Searched twice as hard from another seed, 11 barriers under 2.8 eV moved by a mean of 7% (37% at worst). Higher ones are usually too high: 11 moved by a mean of 12% (39% at worst), mostly downwards. The RPA, at r²SCAN's structures, differed from 113 full shells' barriers by a mean of 4%, and VASP's r²SCAN from 14 barriers by 1%. In cells four times as large, 9 barriers at charge +1 moved by a mean of 1.4%, and 3 other saddles weren't found again. Real films have rarer and deeper traps, and other defects, than a few small cells do.", "film_alone": {"atoms_in_a_cell": {"Si": 36, "O": 72}, "density_g_per_cm3": 2.27, "r²SCAN_permittivity_at_Γ_as_a_median_of_three_cells": {"static": 3.81, "optical": 2.13}, "gap_at_Γ_eV": {"r²SCAN": 6.45, "r²SCAN+rVV10": 6.32, "PBEsol": 5.72, "HSE06": 7.55, "DD-PBE0": 10.63}}, "definitions": "A cell's barrier is the highest top on the lowest chain of hops found that takes the guest from its lowest site to a site at least 10 Å away, and counts from the lowest site. The search, in r²SCAN, pulled the guest from the low sites in many directions, ran elastic bands between some of them, converged the saddles that mattered, and relaxed to both sides of each. The other methods were run only at the first site and r²SCAN's one or two highest tops, so they can miss their own highest. It's that atom's own barrier, with no field and no other defect. The charge is the whole cell's, and the barrier has no correction for its images. The film's strain energy is that of its atoms as they stand, with the guest taken away, over the untouched film. Its lasting change compares the last site with the first, each emptied and relaxed. Two of the film's atoms count as bonded up to 0.33 Å over their covalent radii's sum, unless both are Si, Ge, B or P and they share two or more N, O or C neighbours. A bond is listed as broken or made only if their distance also changes by over 0.5 Å, and a metal's contacts with metals, Si or Ge aren't listed.", "this_charge's_mean_energy_over_the_stablest_at_mid-gap_eV": {"r²SCAN": 0.0, "HSE06": 0.0}, "mean_barrier_eV": {"r²SCAN": 1.25, "r²SCAN+rVV10": 1.22, "PBEsol": 1.11, "HSE06": 1.3, "DD-PBE0": 1.25}, "methods_spread_percent_of_r²SCAN's": 15, "methods_agree_on_the_cells'_order": true, "rates": {"about": "log₁₀ of the rate a second of such a move, from each method's mean barrier, with an assumed prefactor of 10¹³ a second, no field, and the film and the charge unchanged. An error of 0.2 eV is 1.5 powers of ten at 400 °C.", "100 °C": {"r²SCAN": -3.9, "r²SCAN+rVV10": -3.5, "PBEsol": -2.0, "HSE06": -4.6, "DD-PBE0": -3.9, "r²SCAN's_slowest_and_fastest_cells": [-11.1, 3.4]}, "400 °C": {"r²SCAN": 3.6, "r²SCAN+rVV10": 3.9, "PBEsol": 4.7, "HSE06": 3.3, "DD-PBE0": 3.6, "r²SCAN's_slowest_and_fastest_cells": [-0.4, 7.7]}}, "by_cell": {"cell 1": {"search": "219 pulls and 4 bands met 12 sites and 6 converged saddles, in 4,606 force calls, of which the last 3,636 gained little or nothing.", "barrier_eV": {"r²SCAN": 0.71, "r²SCAN+rVV10": 0.71, "PBEsol": 0.63, "HSE06": 0.71, "DD-PBE0": 0.67}, "r²SCAN": {"lowest_site": {"film's_bonds_changed": "none", "neighbours_Å": "O 2.83, O 2.95, O 2.98, O 3.06, O 3.08, O 3.25, O 3.42", "guest's_Bader_charge_e": 0.93, "cell's_moment_μB": 0, "film's_strain_energy_eV": 0.22, "atoms_within_3.6_Å_of_the_guest_xyz": "O -1.30 2.45 0.54; O 2.35 -1.61 0.78; O -1.34 -1.89 -1.86; O 1.14 -2.51 -1.35; O 2.24 0.45 -2.07; O -0.01 2.81 -1.63; O 2.85 1.89 0.01; O -1.27 1.49 2.86"}, "highest_top": {"distance_from_the_lowest_site_Å": 7.9, "film's_bonds_changed_since_then": "none", "neighbours_Å": "O 2.63, O 2.71, O 2.78, O 2.99, O 3.21, O 3.31", "guest's_Bader_charge_e": 0.91, "cell's_moment_μB": 0, "film's_strain_energy_eV": 0.38, "atoms_within_3.6_Å_of_the_guest_xyz": "O -2.02 1.60 -0.53; O 2.36 -1.32 -0.05; O 0.20 -2.77 0.06; O 0.55 1.91 2.24; O 2.22 -0.10 2.31; O -2.59 0.53 1.98; Si 3.16 -0.36 1.00; Si 1.81 -2.85 -0.24; Si -2.70 1.82 0.96; O 3.25 1.10 0.30"}, "hops": [{"top_eV": 0.4, "top_is": "a site with next to no barrier beside it", "neighbours_at_the_top_Å": "O 2.78, O 2.87, O 2.92, O 3.06, O 3.18, O 3.18, O 3.20, O 3.23, O 3.27, O 3.40", "next_site_eV": 0.03, "neighbours_there_Å": "O 2.97, O 2.98, O 3.05, O 3.09, O 3.29", "guest_moves_Å": 1.0, "film's_largest_move_Å": 0.1, "lesser_sites_passed": 2}, {"top_eV": 0.61, "neighbours_at_the_top_Å": "O 2.66, O 2.69, O 2.79, O 2.94, O 3.16, O 3.33", "next_site_eV": 0.04, "neighbours_there_Å": "O 3.07, O 3.15, O 3.19, O 3.26, O 3.33, O 3.45", "guest_moves_Å": 6.2, "film's_largest_move_Å": 0.1}, {"top_eV": 0.51, "neighbours_at_the_top_Å": "O 2.77, O 2.87, O 2.88, O 2.88, O 3.27", "next_site_eV": 0.08, "neighbours_there_Å": "O 2.90, O 3.01, O 3.06, O 3.20, O 3.23, O 3.37, O 3.45", "guest_moves_Å": 6.3, "film's_largest_move_Å": 0.1}, {"top_eV": 0.71, "neighbours_at_the_top_Å": "O 2.63, O 2.71, O 2.78, O 2.99, O 3.21, O 3.31", "next_site_eV": 0.19, "neighbours_there_Å": "O 2.87, O 2.93, O 3.05, O 3.05, O 3.16, O 3.16", "guest_moves_Å": 7.5, "film's_largest_move_Å": 0.1, "lesser_sites_passed": 1}], "film's_bonds_changed_at_the_end": "none", "lasting_change_in_the_film_eV": 0.0}}, "cell 2": {"search": "179 pulls and 4 bands met 13 sites and 5 converged saddles, in 4,386 force calls, until nothing was left to try.", "barrier_eV": {"r²SCAN": 1.79, "r²SCAN+rVV10": 1.72, "PBEsol": 1.59, "HSE06": 1.89, "DD-PBE0": 1.83}, "r²SCAN": {"lowest_site": {"film's_bonds_changed": "none", "neighbours_Å": "O 2.96, O 3.03, O 3.15, O 3.22, O 3.40, O 3.43", "guest's_Bader_charge_e": 0.94, "cell's_moment_μB": 0, "film's_strain_energy_eV": 0.2, "atoms_within_3.6_Å_of_the_guest_xyz": "O 0.30 -0.99 2.78; O -0.39 -1.98 -2.27; O -2.01 2.33 0.69; O -1.86 -1.85 1.88; O 1.34 -3.05 -0.65; O 2.96 -1.18 -1.26; O -3.18 1.00 -1.13"}, "highest_top": {"distance_from_the_lowest_site_Å": 4.0, "film's_bonds_changed_since_then": "none", "neighbours_Å": "O 2.54, O 2.66, O 2.72, O 2.77, O 2.79, O 2.86, O 3.29", "guest's_Bader_charge_e": 0.88, "cell's_moment_μB": 0, "film's_strain_energy_eV": 0.84, "atoms_within_3.6_Å_of_the_guest_xyz": "O -0.08 2.26 1.16; O -0.66 -2.58 0.06; O 1.60 -0.80 -2.05; O 0.72 0.20 2.67; O -0.85 -1.29 -2.32; O 0.07 1.21 -2.59; Si 0.33 -0.35 -2.97; Si -0.22 1.55 2.60; Si -1.02 -2.71 -1.52; O -1.22 -1.53 2.65; O -1.75 1.03 2.66; Si 0.35 -1.37 3.04; O 1.00 -2.50 2.08; O -0.49 3.36 -1.09"}, "hops": [{"top_eV": 1.79, "neighbours_at_the_top_Å": "O 2.54, O 2.66, O 2.72, O 2.77, O 2.79, O 2.86, O 3.29", "next_site_eV": 0.31, "neighbours_there_Å": "O 2.75, O 2.82, O 3.11, O 3.24, O 3.26, O 3.32, O 3.32, O 3.37", "guest_moves_Å": 7.4, "film's_largest_move_Å": 0.1}, {"top_eV": 0.74, "neighbours_at_the_top_Å": "O 2.71, O 2.82, O 2.85, O 2.91, O 2.95, O 2.95, O 3.38, O 3.40", "next_site_eV": 0.38, "neighbours_there_Å": "O 2.84, O 2.93, O 2.95, O 3.01, O 3.03, O 3.06, O 3.16, O 3.25, O 3.26, O 3.39", "guest_moves_Å": 4.1, "film's_largest_move_Å": 0.1}, {"top_eV": 0.94, "neighbours_at_the_top_Å": "O 2.70, O 2.70, O 2.71, O 2.73, O 2.91, O 3.07", "next_site_eV": 0.48, "neighbours_there_Å": "O 2.74, O 2.74, O 2.78, O 2.91, O 2.95, O 3.00, O 3.45", "guest_moves_Å": 3.6, "film's_largest_move_Å": 0.2}], "film's_bonds_changed_at_the_end": "none", "lasting_change_in_the_film_eV": 0.0}}}, "run_times": ["further relaxations at one charge, in r²SCAN at the searches' cutoff, in our DFT code, 2 runs (109 atoms): 42 to 65 s each on one H100.", "a stretch of the search for hops, in r²SCAN at the searches' cutoff, in our DFT code, 2 runs (109 atoms): 396 to 417 s each on one H100.", "single points in r²SCAN, with the search for lower states, in our DFT code, 5 runs (108 to 109 atoms): 86 to 410 s each on 8 vCPUs (AMD EPYC 9755).", "single points in r²SCAN, then r²SCAN+rVV10, then PBEsol, with the search for lower states, in our DFT code, 5 runs (109 atoms): 73 to 93 s each on 8 vCPUs (AMD EPYC 9755).", "single points in HSE06, then DD-PBE0, with the search for lower states, in our DFT code, 5 runs (109 atoms): 14 to 33 s each on one H100.", "relaxations of the film with the guest taken out, in r²SCAN at the searches' cutoff, in our DFT code, 2 runs (108 atoms): 91 to 128 s each on 4 vCPUs (AMD EPYC 9755)."]}